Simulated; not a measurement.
{"formula": "TaNb2Ru", "space_group": "P4/mmm", "property": "relaxed structure and formation energy", "method": {"name": "r²SCAN", "program": "dft", "known_error": "On alloys and other crystals with few anions or none in our tests, it missed measured formation enthalpies by 0.05 eV per atom and volumes by 1.5% on average. Its competing phases and elements may have used any of our builds. Put on one zero, their energies agreed within 0.13 meV per atom in nine of ten, but about one magnetic run in fifty ended in another state."}, "notes": ["A learned potential took the relaxation's first steps, and DFT finished it. No distortion of lower symmetry was looked for, except any that an order of spins or orbitals brings, so the crystal may be unstable against one.", "The values with spin–orbit coupling rest on a further run, with no atom moved. All the others leave it out.", "The hull is built from a list of measured and predicted phases of these elements, in the same method. Most of those were relaxed by a learned potential and then loosely by DFT, which in a few left the potential's cell as it was.", "In our tests the cohesive energies of 22 transition metals missed by 0.4 eV per atom on average, and a compound carries its elements' errors in proportion.", "The states at the Fermi level are averaged over about 0.1 eV.", "The formation energy is relative to bcc Ta, bcc Nb and hcp Ru."], "caution": "Some of these results are doubtful; see the notes after them.", "structure": {"cell": {"a": 3.217, "c": 6.519}, "sites": [["Ta", "1a", 0, 0, 0], ["Nb", "2h", 0.5, 0.5, 0.2569], ["Ru", "1b", 0, 0, 0.5]], "relaxed_in": "r²SCAN", "before_relaxation": {"source": "a calculated one from the Alexandria database", "space_group": "P4/mmm", "cell": {"a": 3.233, "c": 6.55}, "sites": [["Ta", "1a", 0, 0, 0], ["Nb", "2h", 0.5, 0.5, 0.2559], ["Ru", "1b", 0, 0, 0.5]]}}, "values": {"formation_energy_eV_per_atom": -0.234, "energy_above_hull_meV_per_atom": 46, "cohesive_energy_eV_per_atom": 7.01, "band_gap_eV": 0.0, "states_at_fermi_level_per_eV_per_atom": 0.43, "unenhanced_sommerfeld_coefficient_mJ_per_K2_per_mol_of_atoms": 1.02, "density_g_per_cm3": 11.52, "volume_Å3_per_atom": 16.86, "magnetic_order": "none", "formation_energy_with_spin_orbit_eV_per_atom": -0.237, "band_gap_with_spin_orbit_eV": 0.0, "states_at_fermi_level_with_spin_orbit_per_eV_per_atom": 0.44, "dimensions_of_bonding": 3, "is_polar": false, "nearest_neighbours_Å": {"Nb–Ru": 2.77, "Ta–Nb": 2.82}, "neighbours": {"Ta": "8 Nb at 2.82 Å, 4 Ta at 3.22 Å and 2 Ru at 3.26 Å", "Nb": "4 Ru at 2.77 Å, 4 Ta at 2.82 Å and 6 Nb (1 at 3.17, 4 at 3.22 and 1 at 3.35 Å)", "Ru": "8 Nb at 2.77 Å, 4 Ru at 3.22 Å and 2 Ta at 3.26 Å"}, "lowest_mixture_of_other_formulas": [{"formula": "Nb3Ru", "space_group": "P4/mmm", "share_of_atoms": 0.5, "formation_energy_eV_per_atom": -0.247, "structure_is_from": "OQMD"}, {"formula": "Ta2NbRu", "space_group": "P4/mmm", "share_of_atoms": 0.5, "formation_energy_eV_per_atom": -0.313, "structure_is_from": "OQMD"}], "energy_above_that_mixture_meV_per_atom": 46}, "notes_on_the_results": {"notes": ["Another structure of this formula, one from OQMD in space group F-43m, lies 29 meV per atom below the crystal. That structure has a formation energy of −0.262 eV per atom and 16.6 Å³ per atom, and is listed with 4 atoms in its primitive cell. On its own mesh of k-points, that structure's gap is zero in r²SCAN.", "No lower state came from starting with parallel or opposed spins."]}, "run_times": {"relaxation_and_ground_state": ["The learned potential PET-MAD, first guess at the structure, which DFT may not use (4 atoms): 11 s on 4 vCPUs (AMD EPYC).", "r²SCAN single point, 10 runs: from 9 s (4 atoms, 128 k-points, spin-polarised) to 29 s (8 atoms, 256 k-points, spin-polarised, light settings) on 4 vCPUs (Intel Xeon), summing to 2.4 min.", "r²SCAN relaxation (4 atoms, 512 k-points, 5 steps): 13 s on 4 vCPUs (Intel Xeon).", "r²SCAN relaxation (4 atoms, 3,150 k-points, 5 steps): 13 s on 16 vCPUs (Intel Xeon).", "r²SCAN single point with band energies (4 atoms, 648 k-points, bands at 277 k-points): 17 s on 4 vCPUs (Intel Xeon).", "r²SCAN single point with density of states (4 atoms, 1,944 k-points): 17 s on 4 vCPUs (Intel Xeon).", "r²SCAN+SOC single point with density of states (4 atoms, 1,944 k-points): 18 s on 16 vCPUs (Intel Xeon).", "Together these used 22 vCPU-minutes."]}}